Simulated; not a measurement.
{"material": "amorphous La₀.₈Sm₀.₂O₁.₅ on InGaAs₂", "family": "amorphous insulators on silicon, germanium and other cubic channels", "design": {"channel": "InGaAs2", "host": "La", "guest": "Sm", "share": 0.2, "nitrogen": 0}, "what": "one cell of amorphous La₀.₈Sm₀.₂O₁.₅", "formula": "La29Sm7O54", "method": "Quenched from the melt with the learned potential PET-MAD, which also gave the vibrations, and relaxed with its cell in r²SCAN (our DFT code). The gap with vibrations is from one snapshot, so its difference from the gap at rest is noisy. A gap is at Γ. It passes over one filled level for every 20 anions, and up to as many empty ones that are spread over fewer than ten atoms. The optical permittivity is from r²SCAN in VASP.", "check_against_measurements": {"summary": "This method failed its check, against internal photoemission from one group on 12 channels and photoemission from seven groups on silicon. Between channels, a change in the insulator's conduction edge over the channel's valence edge was 0.68 eV off (root mean square), where 0.5 was allowed and predicting no change gives 0.70. A change of insulator was 0.69 eV off for electrons, against 0.64, and 0.87 for holes, against 0.92. Without silica, both were about twice as far off as predicting no change. Against internal photoemission, the conduction edges of insulators other than silica lay 0.5 eV too low on silicon, on average, and 0.5 eV too high on germanium. Barriers for holes were 0.7 eV too high on average, and Al₂O₃'s and HfO₂'s on silicon 0.9 to 2.3 eV too high. Nine of the alloy channels weren't compared, SiGe among them. The channel's gap, which the barrier for electrons subtracts, is unchecked, as are the density, the permittivity and the bonds.", "properties": {}}, "known_limit": "Where our DFT code holds a lanthanide's 4f shell in the core, it uses pslibrary's PAW files with an added f projector. That projector was set by agreement with VASP, so a repeat in VASP isn't wholly independent.", "caveats": ["The learned potential treated Sm as Y. DFT has Sm with its 4f shell in the core, so the edges leave out any 4f levels.", "By our own rule, a cell is partly crystallised if its cations' strongest Bragg peak is over half a perfect crystal's. Glassy ones have 0.15 to 0.4 of it, and some lie between.", "The hybrid's gaps of these glasses can miss those of real films by about 2 eV either way. Silica's is 9.9 eV against a measured 8.9 (Afanas'ev and Stesmans, 2000)."], "quench_ps": 13.8, "partly_crystallised": false, "density_g_cm3": 6.494, "optical_permittivity_zz": 4.29, "gap_ev": {"r2scan": 3.909, "hse06": 4.889, "dielectric_dependent_pbe0": 5.479, "dielectric_dependent_pbe0_with_vibrations": 5.18}, "cations": {"La": {"anions_around": 6.621, "median_bond_angstrom": 2.491}, "Sm": {"anions_around": 6.143, "median_bond_angstrom": 2.347}}, "largest_force_left_ev_angstrom": 0.034, "structure_from_learned_potential": {"lattice_angstrom": [[11.456, 0.0, 0.0], [0.0, 11.456, 0.0], [0.0, 0.0, 11.456]], "sites_fractional": [["La", 0.6116, 0.7321, 0.8066], ["Sm", 0.4685, 0.0517, 0.4161], ["Sm", 0.4499, 0.5891, 0.402], ["La", 0.3688, 0.8647, 0.6221], ["O", 0.7813, 0.1823, 0.504], ["La", 0.9343, 0.7834, 0.2829], ["La", 0.9192, 0.7581, 0.841], ["La", 0.7011, 0.5506, 0.2331], ["O", 0.6923, 0.4374, 0.0427], ["La", 0.1291, 0.5617, 0.1395], ["O", 0.3989, 0.7223, 0.7591], ["O", 0.0323, 0.9847, 0.2156], ["La", 0.33, 0.3433, 0.2995], ["Sm", 0.6394, 0.7957, 0.4095], ["O", 0.0694, 0.7161, 0.4292], ["O", 0.686, 0.1582, 0.7855], ["O", 0.4266, 0.3011, 0.1002], ["La", 0.3392, 0.3608, 0.9326], ["O", 0.0329, 0.0566, 0.9633], ["O", 0.1112, 0.7543, 0.1805], ["La", 0.2531, 0.793, 0.3437], ["O", 0.7221, 0.4032, 0.6282], ["La", 0.8409, 0.1009, 0.906], ["O", 0.1983, 0.9228, 0.5024], ["O", 0.5555, 0.9197, 0.718], ["Sm", 0.4221, 0.5501, 0.6683], ["Sm", 0.3396, 0.2452, 0.6098], ["O", 0.1145, 0.8584, 0.7953], ["La", 0.7277, 0.0066, 0.6318], ["La", 0.619, 0.3176, 0.4705], ["O", 0.3014, 0.7806, 0.0149], ["La", 0.9011, 0.2603, 0.632], ["O", 0.7882, 0.6545, 0.3985], ["La", 0.6682, 0.9197, 0.0802], ["O", 0.5302, 0.5307, 0.8221], ["O", 0.2471, 0.5056, 0.7395], ["La", 0.2215, 0.6881, 0.854], ["La", 0.1387, 0.0763, 0.3652], ["O", 0.7909, 0.1218, 0.1114], ["La", 0.8191, 0.0712, 0.3279], ["O", 0.146, 0.4501, 0.3329], ["O", 0.5728, 0.6424, 0.5505], ["O", 0.7478, 0.3508, 0.3004], ["O", 0.9866, 0.3991, 0.1191], ["O", 0.0134, 0.649, 0.67], ["O", 0.2192, 0.2029, 0.1968], ["O", 0.5818, 0.7593, 0.9993], ["O", 0.5577, 0.6889, 0.27], ["O", 0.8076, 0.8016, 0.6635], ["O", 0.1486, 0.292, 0.9252], ["La", 0.4868, 0.0849, 0.8261], ["La", 0.4329, 0.656, 0.0877], ["O", 0.2966, 0.9698, 0.2363], ["La", 0.1609, 0.9212, 0.069], ["O", 0.5501, 0.0781, 0.0283], ["O", 0.136, 0.2602, 0.6682], ["O", 0.0371, 0.5907, 0.9317], ["O", 0.7892, 0.5999, 0.8318], ["O", 0.5261, 0.4381, 0.3105], ["O", 0.308, 0.1819, 0.4291], ["O", 0.8798, 0.3387, 0.8498], ["La", 0.147, 0.0865, 0.7967], ["O", 0.2833, 0.5372, 0.0063], ["O", 0.3187, 0.6135, 0.2577], ["O", 0.6535, 0.9814, 0.4484], ["O", 0.5232, 0.1587, 0.2767], ["O", 0.3966, 0.4188, 0.5181], ["O", 0.7505, 0.8749, 0.2565], ["O", 0.9584, 0.4387, 0.5386], ["O", 0.326, 0.0629, 0.6951], ["La", 0.0472, 0.2088, 0.1001], ["La", 0.6342, 0.2624, 0.1404], ["O", 0.9849, 0.2064, 0.3201], ["O", 0.9329, 0.07, 0.7137], ["O", 0.4481, 0.2884, 0.7776], ["La", 0.6582, 0.3782, 0.8167], ["La", 0.8124, 0.5922, 0.5953], ["La", 0.071, 0.4184, 0.7952], ["Sm", 0.8691, 0.4953, 0.9938], ["La", 0.0242, 0.8516, 0.5864], ["O", 0.8797, 0.6138, 0.1533], ["O", 0.7858, 0.9009, 0.9152], ["O", 0.2998, 0.0717, 0.9566], ["O", 0.4471, 0.8559, 0.4318], ["La", 0.1407, 0.5512, 0.5262], ["O", 0.9307, 0.9491, 0.4417], ["O", 0.5163, 0.1687, 0.5571], ["Sm", 0.3809, 0.1082, 0.1242], ["La", 0.9459, 0.394, 0.3317], ["O", 0.311, 0.6647, 0.5242]]}, "structure_after_r2scan": {"lattice_angstrom": [[11.573, 0.029, -0.0], [0.029, 10.906, 0.09], [-0.0, 0.09, 12.044]], "sites_fractional": [["La", 0.6062, 0.7502, 0.8207], ["Sm", 0.4635, 0.0429, 0.3666], ["Sm", 0.4552, 0.6104, 0.4299], ["La", 0.3724, 0.875, 0.6196], ["O", 0.8513, 0.1878, 0.4812], ["La", 0.9232, 0.7411, 0.3057], ["La", 0.9307, 0.7746, 0.8271], ["La", 0.678, 0.5176, 0.2409], ["O", 0.7013, 0.4322, 0.0532], ["La", 0.1502, 0.537, 0.1394], ["O", 0.4037, 0.7309, 0.7619], ["O", 0.0199, 0.9411, 0.286], ["La", 0.3438, 0.3748, 0.3018], ["Sm", 0.6537, 0.8109, 0.4084], ["O", 0.0685, 0.7004, 0.4442], ["O", 0.7204, 0.1573, 0.7192], ["O", 0.4052, 0.2856, 0.1243], ["La", 0.3413, 0.3674, 0.9364], ["O", 0.0127, 0.0417, 0.9553], ["O", 0.106, 0.7254, 0.1965], ["La", 0.2292, 0.791, 0.3605], ["O", 0.74, 0.3977, 0.6292], ["La", 0.8172, 0.088, 0.894], ["O", 0.1875, 0.9461, 0.4932], ["O", 0.5613, 0.9295, 0.7077], ["Sm", 0.4147, 0.5332, 0.6903], ["Sm", 0.3183, 0.2429, 0.5894], ["O", 0.1421, 0.8654, 0.7675], ["La", 0.742, 0.9742, 0.6176], ["La", 0.6497, 0.2837, 0.4884], ["O", 0.2733, 0.8796, 0.0234], ["La", 0.9203, 0.2438, 0.6469], ["O", 0.8121, 0.5654, 0.3768], ["La", 0.6919, 0.8742, 0.0998], ["O", 0.5662, 0.5403, 0.8059], ["O", 0.2467, 0.5169, 0.7857], ["La", 0.2449, 0.7182, 0.8763], ["La", 0.1462, 0.0969, 0.3355], ["O", 0.7904, 0.0962, 0.0975], ["La", 0.8241, 0.0782, 0.3084], ["O", 0.143, 0.4236, 0.3407], ["O", 0.6077, 0.6537, 0.5372], ["O", 0.7292, 0.2927, 0.2909], ["O", 0.9652, 0.4432, 0.1534], ["O", 0.0175, 0.6485, 0.6792], ["O", 0.1656, 0.1168, 0.1351], ["O", 0.5413, 0.783, 0.0052], ["O", 0.5662, 0.6974, 0.2693], ["O", 0.7796, 0.7757, 0.7059], ["O", 0.1438, 0.3721, 0.981], ["La", 0.5078, 0.1284, 0.7737], ["La", 0.4064, 0.737, 0.132], ["O", 0.3012, 0.9607, 0.2592], ["La", 0.091, 0.9147, 0.0976], ["O", 0.6228, 0.2023, 0.9275], ["O", 0.1308, 0.2556, 0.6903], ["O", 0.0486, 0.6366, 0.9518], ["O", 0.8403, 0.5581, 0.8364], ["O", 0.5302, 0.4292, 0.3572], ["O", 0.3194, 0.1912, 0.3967], ["O", 0.9093, 0.2958, 0.8717], ["La", 0.1623, 0.078, 0.8099], ["O", 0.3174, 0.5837, 0.029], ["O", 0.325, 0.6057, 0.2796], ["O", 0.6543, 0.0225, 0.4297], ["O", 0.532, 0.0407, 0.184], ["O", 0.349, 0.4396, 0.5205], ["O", 0.771, 0.8785, 0.2709], ["O", 0.9728, 0.4268, 0.548], ["O", 0.3236, 0.0631, 0.695], ["La", 0.0089, 0.2372, 0.0702], ["La", 0.6275, 0.2335, 0.1157], ["O", 0.9845, 0.2037, 0.2634], ["O", 0.9324, 0.0134, 0.7005], ["O", 0.4241, 0.3268, 0.7438], ["La", 0.6988, 0.3891, 0.8258], ["La", 0.8137, 0.5971, 0.5887], ["La", 0.0487, 0.4605, 0.8171], ["Sm", 0.8616, 0.5461, 0.0251], ["La", 0.0356, 0.8541, 0.5853], ["O", 0.8019, 0.6845, 0.1364], ["O", 0.7762, 0.8761, 0.9221], ["O", 0.3316, 0.1526, 0.9166], ["O", 0.4521, 0.851, 0.4325], ["La", 0.1475, 0.5322, 0.5355], ["O", 0.8445, 0.8235, 0.4883], ["O", 0.4993, 0.1687, 0.5515], ["Sm", 0.3527, 0.0747, 0.0909], ["La", 0.9388, 0.381, 0.3544], ["O", 0.3036, 0.6829, 0.541]]}, "run_times": ["r²SCAN and HSE06 on the channel's crystal in our DFT code (8 atoms): 279 s on 16 vCPUs (AMD EPYC).", "melt, quench and vibrations of the glass with PET-MAD, 6 runs (90 atoms): 1,674 to 1,742 s each on 4 vCPUs (AMD EPYC).", "r²SCAN relaxation of the glass in our DFT code, 6 runs (90 atoms): 443 to 1,576 s each on 16 vCPUs (AMD EPYC, Intel Xeon).", "levels of the glass in our DFT code, once with HSE06 and twice with dielectric-dependent PBE0, 6 runs (90 atoms): 306 to 807 s each on 16 vCPUs (AMD EPYC, Intel Xeon).", "melt and quench of the insulator on the channel with PET-MAD, 10 runs (225 atoms): 571 to 1,683 s each on 16 vCPUs (AMD EPYC, Intel Xeon).", "r²SCAN relaxation of the stack in our DFT code, 10 runs (225 atoms): 326 to 1,019 s each on 16 vCPUs (AMD EPYC, Intel Xeon)."]}